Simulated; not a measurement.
{"formula": "Sr2YOsO6", "space_group": "P2_1/c", "property": "a calculation that gave no result", "of": {"calculation": "magnetocrystalline anisotropy", "settings": {"functional": "r2SCAN", "self-consistent": false}}, "method": {"name": "magnetocrystalline anisotropy, for the crystal as relaxed in r²SCAN", "program": "dft"}, "notes": ["The remaining notes are on the crystal's structure and ground state.", "The magnetic orders were compared without spin–orbit coupling, which is strong on Os, and can change which is lowest.", "r²SCAN can choose the wrong magnetic order, or give one to a crystal that really has none."], "caution": "The crystal's structure or ground state is in some doubt; see the notes after the results.", "structure": {"cell": {"a": 5.779, "b": 5.825, "c": 9.997, "beta": 125}, "sites": [["Sr", "4e", 0.2581, 0.0337, 0.7507], ["Y", "2a", 0, 0, 0], ["Os", "2d", 0.5, 0, 0.5], ["O", "4e", 0.1945, 0.0176, 0.2661], ["O", "4e", 0.2675, 0.6996, 0.0371], ["O", "4e", 0.3421, 0.2292, 0.0389]], "relaxed_in": "r²SCAN", "starting_structure": "a calculated one from the Materials Project"}, "ground_state": {"method": "r²SCAN", "program": "dft", "energy_above_hull_meV_per_atom": 0, "magnetic_order": "antiferromagnetic"}, "notes_on_the_results": {"notes": ["The anisotropy is not settled, since second variation couldn't be solved, and self-consistent runs alone aren't made for an order of so low a symmetry. The finest k-mesh has 60 points, with a smearing of 0.05 eV.", "The remaining notes are on the crystal's structure and ground state.", "Without a U, the gap in r²SCAN of a compound with moments on an open d shell can be several times too narrow."]}, "run_times": {"this_calculation": ["r²SCAN single point with force-theorem magnetic anisotropy, stopped by an error (20 atoms, 60 k-points, spin-polarised): 54 s on 16 vCPUs (AMD EPYC).", "r²SCAN single point (20 atoms, 60 k-points, spin-polarised): 20 s on 16 vCPUs (AMD EPYC).", "pymatgen, Ewald sums of magnetic dipoles: 1 s on 4 vCPUs (Intel Xeon).", "Together these used 20 vCPU-minutes."]}}